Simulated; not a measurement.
{"formula": "CuV2O6", "space_group": "P-1", "property": "barrier to an ion's migration", "of": {"ion": "Cu", "charge": 2, "mechanism": "vacancy", "path": "the easiest"}, "method": {"name": "HSE06 in a supercell, on paths from nudged elastic bands in the learned potential PET-OMat", "program": "The DFT code, with UPET 0.3.1 and ASE 3.30 for the paths", "known_error": "In our tests on 21 barriers of charged defects in insulators, nearly all of them vacancies, HSE06 missed the measured one by 0.16 eV on average and was too low in 17, where r²SCAN missed by 0.13 eV; none of those tests was on a magnet."}, "notes": ["The barrier is the least energy, above the lowest form of one isolated vacancy, at which the hops that were found join into an endless path. The energy to make the vacancy, its binding to other defects, and zero-point motion are left out.", "The potential's own values come from structures that the learned potential PET-OMat relaxed and DFT didn't. The potential was trained on PBE, and has no notion of charge.", "HSE06 samples the supercell's whole zone with one special k-point.", "Within one search, any second potential only recalculates the energies, with no atom moved, and its figures aren't given here.", "The search follows a limited number of forms and hops, and can miss a lower path.", "Fixed settings of the search for hops, unless a run says otherwise: BFGS relaxes the defect's forms to 0.015 eV/Å or for 150 steps, whichever comes first. A band starts with 5 to 9 images between its ends, and has springs of 1 eV/Å² and the improved tangent. FIRE moves it to 0.3 eV/Å or for 25 steps, and then, with its top image climbing and looser limits for the others, to 0.04 eV/Å or for 80 steps. A band that passes a resting place is split there. A top image that hasn't settled is then moved on its own, by BFGS. A hop is given up if its ends relax to other places, if over 0.12 eV/Å is left on its top image, or if an atom jumps over 2.2 Å between images. In a larger cell BFGS relaxes each form and saddle to 0.01 eV/Å or for 110 steps, with a saddle kept from moving along its band. Any band still running 120 minutes into the search is stopped, and so is any relaxation at 180 minutes.", "Fixed settings of DFT's correction of a hop: it takes up to 10 quasi-Newton steps, which start from the potential's force constants and move no atom over 0.2 Å. They end once the next is predicted to change the energy by under 0.02 eV, or 0.06 after the last that is allowed, and that change is added. A saddle whose first forces reach 0.15 eV/Å (rms) is also tested by a step off it, if any step is left. HSE06 takes its own such steps after the semilocal functional's, from that one's geometry and force constants wherever it has settled the cell.", "The remaining notes are on the crystal's structure and ground state.", "r²SCAN can choose the wrong magnetic order, or give one to a crystal that really has none."], "caution": "Some of these results are doubtful; see the notes after them.", "values": {"barrier_eV": 0.87, "path_crosses_the_crystal": "along a", "hops_calculated_in_DFT": [{"between": "two Cu sites", "length_Å": 3.59, "direction": "along a", "saddle_above_the_lowest_form_eV": 0.87}], "neighbours_of_the_moving_ion": {"at_the_limiting_saddle": "3 O at 1.80 to 2.00 Å", "nearest_other_atom_there": "O at 2.44 Å", "nearest_O_there_had_they_not_moved": "1.46 to 2.21 Å", "nearest_O_when_it_is_on_its_lattice_site": "4 at 1.89 to 1.95 Å"}, "by_the_learned_potential_alone": {"barrier_without_size_correction_eV": null, "energies_along_the_limiting_hop_without_size_correction_eV": [0.0, 0.08, 0.47, 0.78, 0.84, 0.84, 0.57, 0.12, 0.0], "limiting_hop_bows_by_Å": 0.6}}, "structure": {"cell": {"a": 3.592, "b": 4.904, "c": 6.68, "alpha": 77.59, "beta": 86.51, "gamma": 73.87}, "sites": [["Cu", "1a", 0, 0, 0], ["V", "2i", 0.2122, 0.5481, 0.681], ["O", "2i", 0.0808, 0.8652, 0.752], ["O", "2i", 0.2856, 0.2826, 0.8877], ["O", "2i", 0.2734, 0.4686, 0.3986]], "relaxed_in": "r²SCAN", "starting_structure": "a calculated one from the Materials Project"}, "ground_state": {"method": "r²SCAN", "program": "dft", "energy_above_hull_meV_per_atom": 0, "magnetic_order": "ferromagnetic", "kind_of_order_is_decided_in_this_method": false}, "notes_on_the_results": {"notes": ["The supercell has 54 atoms and repeats every 8.6 Å, with the crystal's lattice held. The vacancy is made by removing Cu²⁺, against a uniform background charge, so no polaron goes with it. The lattice is r²SCAN's, and HSE06's own could give another barrier. The potential has no notion of charge, so its own energies may be those of another charge.", "The barrier isn't corrected for the strain between the defect and its periodic copies, which is often worth 0.1 eV. The potential's correction, from a cell of 324 atoms (16.3 Å), wasn't applied, since its energies, on structures that it relaxed and DFT didn't, shift there against each other by up to 0.24 eV, which is more than strain would explain, so the cell's size may matter more than usual. By a sum over point charges, the charge's interaction with its copies makes the barrier too high by about 0.9 eV divided by the static permittivity, which wasn't calculated.", "For comparison, r²SCAN by the DFT code puts the limiting saddle 0.86 eV above the same form of the vacancy, in the same supercell, where HSE06 has 0.87.", "The supercell's net moment is 5.0 μB with the vacancy at rest, and 5.0 at the saddle, where the moving Cu has 0.7. Each was started from one pattern of spins, and other states of the spins or orbitals, which weren't searched, could shift the barrier.", "On the vacancy as r²SCAN had relaxed it, HSE06 found forces of 0.79 eV/Å (rms), and took 2 steps, which moved atoms by up to 0.06 Å. On the saddle as r²SCAN had relaxed it, HSE06 found forces of 0.77 eV/Å (rms), and took 2 steps, which moved atoms by up to 0.13 Å.", "The potential's own barrier has no value, since the top of a hop that may decide the barrier changes from 0.84 to 0.60 eV between supercells of 54 and 324 atoms. Taken as they stand, its energies give 0.84 eV in this supercell. PET-OMat learned the oxides and fluorides of V with a Hubbard U. PET-OMat takes no spins as input, and learned mostly from parallel ones.", "The remaining notes are on the crystal's structure and ground state.", "The magnetic order is undecided, since the lowest states are too close to rank with confidence.", "The gap depends on the order: in r²SCAN and on the same k-points, another state, with opposed spins and no net moment, has a gap that is 0.07 eV wider.", "Without a U, the gap in r²SCAN of a compound with moments on an open d shell can be several times too narrow."]}, "run_times": {"this_property": ["PBEsol+U single point, 2 runs (9 atoms, 24 k-points, spin-polarised): 5 to 6 s each on 4 vCPUs (Intel Xeon 6975P-C).", "PBEsol+U search for the lowest filling of the orbitals (9 atoms, 24 k-points, spin-polarised, light settings): 6 s on 4 vCPUs (Intel Xeon 6975P-C).", "HSE06 single point, 9 runs (spin-polarised): from 52 s (9 atoms, 64 k-points) to 4.4 min (53 atoms, 1 k-point, charged cell) on 16 vCPUs (AMD EPYC), summing to 30 min.", "r²SCAN single point, 8 runs (spin-polarised): from 9 s (9 atoms, 64 k-points) to 28 s (53 atoms, 1 k-point, charged cell) on 4 vCPUs (AMD EPYC), summing to 2.9 min.", "The learned potential PET-OMat, relaxations and nudged elastic bands for a vacancy's hops (53 atoms, at least 3 paths, minima and saddles relaxed again with 323 atoms): 2.6 min on 16 vCPUs (Intel Xeon).", "The learned potential PET-OMat, finite-difference Hessian to precondition DFT's steps, 2 runs (53 atoms): 34 to 37 s each on 4 vCPUs (AMD EPYC).", "Together these used 9.0 vCPU-hours."]}}